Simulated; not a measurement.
{"formula": "Na2UMo2O10", "space_group": "P2_12_12_1", "property": "orbital make-up of the electronic states", "method": {"name": "r²SCAN, with Löwdin's projections of the states", "program": "our DFT code", "known_error": "In our tests on 61 crystals, our DFT code and VASP agreed within 0.05 eV on a centre and 1 point on a share nine times in ten, but another choice of orbitals often changes a share by 10 to 60% of itself, and typically moves a centre by 0.1 eV, or by 0.3 for an early metal's d and 0.7 for a metal's p."}, "notes": ["Our DFT code projects the states on free atoms' orbitals, made orthogonal by Löwdin's method, and our own script averages over energy, so counts and shares are approximate.", "A shell's centre is the mean energy of the middle 80% of its filled states, over all its element's atoms, and its marks are the means around their 10% and 90% points. Its count includes its share of the bonds, so a formally empty shell has one too.", "What a shell has below the lowest energy that is counted, as in the 2s bands of N, O and F, is left out, so its count can be short.", "Energies are from the valence-band top, and states are counted down to −12 eV. A shell may have gaps between its marks, so its centre is a mean and needn't be a level. Weight in a distant band can pull a mark far out, and the centre too.", "In reality the 5f states of U are much changed by spin–orbit coupling and by correlation, which are left out, so their figures are only a rough guide.", "The shares of the highest filled and the lowest empty state are means over any states that are degenerate with them. Those within 0.3 eV can differ, since a flatter band nearby can outweigh that state.", "The rest of the states lies in shells that aren't named, such as most elements' outer s, or in no orbital, as between the atoms. Most metals' empty p shells aren't projected on, so their neighbours' counts and shares take in part of that weight.", "The d shell of U is wide enough to take in part of the neighbours' states, so its weight in the filled states can be too high.", "The remaining notes are on the crystal's structure and ground state.", "Where empty 5f levels set the gap, that in r²SCAN can be far narrower than a hybrid functional's, and we haven't tested it against measurement.", "With spin–orbit coupling a gap in r²SCAN is usually too narrow, so it needn't be nearer the real one than the gap without."], "caution": "The crystal's structure or ground state is in some doubt; see the notes after the results.", "structure": {"cell": {"a": 7.181, "b": 11.442, "c": 12.029}, "sites": [["Na", "4a", 0.0694, 0.0499, 0.4246], ["Na", "4a", 0.0841, 0.561, 0.814], ["U", "4a", 0.1914, 0.7545, 0.2698], ["Mo", "4a", 0.0699, 0.3273, 0.5118], ["Mo", "4a", 0.1762, 0.7901, 0.5977], ["O", "4a", -0.012, 0.2065, 0.8238], ["O", "4a", 0.0059, 0.2552, 0.3843], ["O", "4a", 0.1114, 0.9112, 0.9381], ["O", "4a", 0.0963, 0.9321, 0.5848], ["O", "4a", 0.1082, 0.2111, 0.1689], ["O", "4a", 0.1232, 0.2139, 0.6119], ["O", "4a", 0.1483, 0.9077, 0.2897], ["O", "4a", 0.2113, 0.7299, 0.4633], ["O", "4a", 0.2365, 0.6006, 0.2481], ["O", "4a", 0.2339, 0.5871, 0.9856]], "relaxed_in": "r²SCAN", "starting_structure": "a measured one from the Crystallography Open Database"}, "values": {"filled_shells": {"U 6d": {"electrons_per_atom": 1.6, "centre_eV": -3.18, "lower_mark_eV": -4.3, "upper_mark_eV": -1.9}, "U 5f": {"electrons_per_atom": 2.6, "centre_eV": -1.65, "lower_mark_eV": -3.3, "upper_mark_eV": -0.3}, "Mo 4d": {"electrons_per_atom": 3.4, "centre_eV": -3.52, "lower_mark_eV": -4.3, "upper_mark_eV": -2.4}, "O 2p": {"electrons_per_atom": 4.7, "centre_eV": -1.91, "lower_mark_eV": -3.9, "upper_mark_eV": -0.4}}, "shares_within_0.3_eV_of_the_valence_band_top_percent": {"O 2p": 91, "U 5f": 5, "the rest": 3}, "shares_within_0.3_eV_of_the_conduction_band_bottom_percent": {"U 5f": 91, "O 2p": 4, "Mo 4d": 3, "U 6d": 1, "the rest": 1}, "shares_of_the_highest_filled_state_percent": {"O 2p": 97, "U 5f": 1, "the rest": 2}, "shares_of_the_lowest_empty_state_percent": {"U 5f": 96, "Mo 4d": 2, "O 2p": 1, "the rest": 1}}, "ground_state": {"method": "r²SCAN", "program": "our DFT code", "energy_above_hull_meV_per_atom": 2, "magnetic_order": "none"}, "notes_on_the_results": {"notes": ["The remaining notes are on the crystal's structure and ground state.", "The ground state's band edges weren't searched for again with spin–orbit coupling, so its gap with that may be too wide."]}, "run_times": {"this_property": ["Our DFT code, r²SCAN single point with density of states (60 atoms, 36 k-points, 200-point k-mesh for the density of states): 13 min on 16 vCPUs (Intel Xeon)."]}}